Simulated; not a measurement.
{"formula": "AuSe4S2Br2", "space_group": "P-1", "property": "band gap", "method": {"name": "HSE06, without phonons or spin–orbit coupling", "program": "dft", "known_error": "We have no test on such magnets, and in our tests on 44 magnetic insulators of 3d metals HSE06 missed the measured gap by 0.7 eV on average."}, "notes": ["Whether the gap is direct is judged in the zone of the magnetic cell, which is twice as large as the crystal's primitive cell and folds its bands.", "HSE06 with spin–orbit coupling isn't set up here for magnets.", "Spin–orbit coupling, which is left out, may change this gap.", "The remaining notes are on the crystal's structure and ground state.", "r²SCAN+rVV10 can choose the wrong magnetic order, or give one to a crystal that really has none."], "caution": "The crystal's structure or ground state is in some doubt; see the notes after the results.", "structure": {"cell": {"a": 4.321, "b": 7.555, "c": 7.897, "alpha": 67.32, "beta": 88.76, "gamma": 84.13}, "sites": [["Au", "1a", 0, 0, 0], ["Se", "2i", 0.0783, 0.5231, 0.7575], ["Se", "2i", 0.1671, 0.7238, 0.2973], ["S", "2i", 0.1283, 0.2312, 0.4818], ["Br", "2i", 0.4271, 0.8264, 0.8612]], "relaxed_in": "r²SCAN+rVV10", "starting_structure": "a calculated one, made by putting other elements into a structure from the Materials Project or the Crystallography Open Database and relaxing it with the learned potential PET-OMat"}, "values": {"band_gap_eV": 0.98, "gap_type": "indirect", "least_direct_gap_eV": 1.11, "band_gap_with_spin_orbit_eV": null, "sizes_of_the_largest_moments_within_atomic_spheres_μB": {"Au": 0.33, "Br": 0.13}}, "ground_state": {"method": "r²SCAN+rVV10", "program": "dft", "energy_above_hull_meV_per_atom": 51, "band_gap_eV": 0.35, "band_gap_with_spin_orbit_eV": 0.35, "magnetic_order": "antiferromagnetic"}, "notes_on_the_results": {"notes": ["The remaining notes are on the crystal's structure and ground state.", "The crystal's relaxation moved far from the starting structure."]}, "run_times": {"this_property": ["HSE06 single point with band energies (18 atoms, 20 k-points, bands at 11 k-points, spin-polarised): 2.6 min on 16 vCPUs (Intel Xeon)."]}}